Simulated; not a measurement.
{"formula": "Pt6Cu5Ga", "space_group": "Immm", "property": "Bader charges", "method": {"name": "r²SCAN, with Bader's analysis of the density", "program": "our DFT code", "known_error": "In our tests on over 100 crystals, our DFT code's and VASP's mean charges of an element differed by 0.01 e in the median, and by about 0.3 e at most, in perchlorates, where our DFT code's match a calculation with all the electrons."}, "notes": ["A Bader charge is not an oxidation state: in a salt it's usually smaller, and in an alloy it also counts how the atoms share the space.", "Our own script averages the atoms' charges, and gives any maximum of the density on a bond between two like atoms of a non-metal or metalloid to those atoms.", "Electrons between the atoms, as in an electride, count as an atom's unless the density has a maximum there.", "The values leave out spin–orbit coupling."], "values": {"mean_charges_e": {"Pt": -0.49, "Cu": 0.4, "Ga": 0.94}, "mean_basin_volumes_Å3": {"Pt": 17.2, "Cu": 10.1, "Ga": 9.9}}, "structure": {"cell": {"a": 3.955, "b": 6.984, "c": 11.824}, "sites": [["Pt", "4g", 0, 0.2563, 0], ["Pt", "8l", 0, 0.2465, 0.3336], ["Cu", "2b", 0, 0.5, 0.5], ["Cu", "4i", 0, 0, 0.1643], ["Cu", "4j", 0.5, 0, 0.3265], ["Ga", "2c", 0.5, 0.5, 0]], "relaxed_in": "r²SCAN", "starting_structure": "a calculated one from the Alexandria database"}, "ground_state": {"method": "r²SCAN", "program": "our DFT code", "energy_above_hull_meV_per_atom": 6, "magnetic_order": "none"}, "run_times": {"this_property": ["Our DFT code, r²SCAN single point with Bader charges (12 atoms, 540 k-points): 59 s on 4 vCPUs (AMD EPYC)."]}}